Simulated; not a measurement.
{"formula": "CoAl2Br8", "space_group": "C2/m", "property": "refractive index and optical absorption", "method": {"name": "r²SCAN+U+rVV10 by independent particles, moved to HSE06's gap, without excitons, local fields, phonons or spin–orbit coupling", "program": "dft", "known_error": "We have no test on magnets, and in our tests on 54 other crystals with direct gaps over 1.2 eV, it missed the refractive index measured below the gap by 3% on average."}, "notes": ["In a magnet one shift for all transitions is crude, and those within an ion's own shell, which colour many such crystals, are missing. Local fields would lower the index and the absorption most for light polarised perpendicular to its chains.", "The onsets share the error of HSE06's gap. In our tests on 44 magnetic insulators of 3d metals, HSE06 missed the measured gap, mostly an edge of absorption, by 0.7 eV on average, and was usually too wide.", "The remaining notes are on the crystal's structure and ground state.", "In our tests on five chlorides and bromides, the gap in r²SCAN with a U was up to 1.5 eV too narrow.", "r²SCAN+U+rVV10 can choose the wrong magnetic order, or give one to a crystal that really has none."], "caution": "The crystal's structure or ground state is in some doubt; see the notes after the results.", "values": {"refractive_index_at_long_wavelengths": 1.83, "electronic_permittivity": 3.35, "refractive_index_at_589_nm": 1.87, "refractive_index_at_589_nm_by_polarisation": {"along b": 1.83, "nearly perpendicular to the bc plane": 1.89, "at 3° from c": 1.89}, "birefringence_at_long_wavelengths": 0.058, "birefringence_at_589_nm": 0.066, "abbe_number": 30, "onset_of_direct_absorption_at_1_per_μm_eV": 3.75, "onset_above_band_gap_eV": 0.04, "onset_of_direct_absorption_at_10_per_μm_eV": 4.41, "direct_absorption_at_589_nm_per_μm": 0, "efficiency_of_an_ideal_solar_cell_0.5_μm_thick_by_direct_absorption_percent": 0.4}, "structure": {"cell": {"a": 13.209, "b": 8.002, "c": 6.227, "beta": 92.47}, "sites": [["Co", "2a", 0, 0, 0], ["Al", "4i", 0.1748, 0, 0.623], ["Br", "4i", 0.1699, 0, 0.2492], ["Br", "4i", 0.3402, 0, 0.7312], ["Br", "8j", 0.0837, 0.2228, 0.7628]], "relaxed_in": "r²SCAN+U+rVV10 (U = 2.3 eV on Co)", "starting_structure": "a calculated one from the Alexandria database"}, "ground_state": {"method": "r²SCAN+U+rVV10", "program": "dft", "energy_above_hull_meV_per_atom": 8, "magnetic_order": "antiferromagnetic"}, "notes_on_the_results": {"notes": ["Every transition is moved up by 0.97 eV, which makes the least direct gap 3.71 eV, as in HSE06. That is also its band gap.", "The transition across r²SCAN+U+rVV10's least direct gap is forbidden or nearly so: its Kane energy 2|p|²/m is under 0.01 eV. The first transition at that point whose mean Kane energy is 1 eV or more lies 1.98 eV higher.", "Some polarisation reaches 1 per μm at 3.73 eV, and at 3.87 eV all of them do, a spread of 0.14 eV. The first polarisation lies at 44° from a and the last along b, 90° apart.", "Up to 11 eV, the mean ε₂, smoothed by 0.1 eV, has peaks of 0.83 at 4.5 eV, 0.50 at 5.2 eV and 6.2 at 9.5 eV.", "The remaining notes are on the crystal's structure and ground state.", "The crystal's relaxation moved far from the starting structure."]}, "run_times": {"this_property": ["HSE06 single point with band energies (22 atoms, 16 k-points, bands at 5 k-points, spin-polarised): 53 s on 32 vCPUs (Intel Xeon).", "r²SCAN+U+rVV10 single point with independent-particle optics (22 atoms, 72 k-points, 204 bands, k·p interpolation between the k-points, spin-polarised): 2.6 min on 16 vCPUs (Intel Xeon).", "r²SCAN+U+rVV10 single point with independent-particle optics (22 atoms, 72 k-points, 1 k-point for the optics, 59 empty bands, spin-polarised): 1.8 min on 16 vCPUs (Intel Xeon).", "Together these used 99 vCPU-minutes."]}}